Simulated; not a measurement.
{"formula": "Sc3Ru4In", "space_group": "R-3m", "property": "Mössbauer parameters", "of": {"nucleus": "99Ru"}, "method": {"name": "r²SCAN", "program": "dft", "known_error": "In our tests its isomer shifts missed 11 measured ones by 0.06 mm/s on average, of a range of 1.9."}, "notes": ["The parameters are for atoms at rest. Velocities are for the γ ray of 89.4 keV. The coupling is eQVzz, for the excited level's tabulated quadrupole moment Q of +231 mb (Stone, IAEA, INDC(NDS)-0833, 2021). A site's number counts its element's sites in the structure's order.", "The isomer shift is against Ru metal, from the density at the nucleus by a straight line that is fitted to the measured shifts of 11 sites. Four of those are complex ions, which we calculated in salts of our own choice. We haven't compared this nucleus's calculated couplings with measured ones.", "Spin–orbit coupling is left out, which can move the gradients at and beside In. In our tests it moved some heavy elements' by next to nothing, and Bi's in Bi₂Se₃ by over half."], "structure": {"cell": {"a": 4.524, "c": 22.093}, "sites": [["Sc", "3a", 0, 0, 0], ["Sc", "6c", 0, 0, 0.2486], ["Ru", "6c", 0, 0, 0.1242], ["Ru", "6c", 0, 0, 0.3752], ["In", "3b", 0, 0, 0.5]], "relaxed_in": "r²SCAN", "starting_structure": "a calculated one from the Alexandria database"}, "values": {"sites": {"Ru1": {"isomer_shift_mm_per_s": -0.41, "quadrupole_coupling_mm_per_s": 0.35, "Vzz_1e21_V_per_m2": 4.55, "asymmetry": 0, "Vzz_axis": "along c (towards a neighbouring Sc)"}, "Ru2": {"isomer_shift_mm_per_s": -0.24, "quadrupole_coupling_mm_per_s": -0.28, "Vzz_1e21_V_per_m2": -3.66, "asymmetry": 0, "Vzz_axis": "along c (along its bonds to In and Sc)"}}, "mean_isomer_shift_mm_per_s": -0.32}, "ground_state": {"method": "r²SCAN", "program": "dft", "energy_above_hull_meV_per_atom": 36, "magnetic_order": "none"}, "notes_on_the_results": {"notes": ["By Löwdin's projections, Ru1's d orbitals hold 7.62 electrons, and dxy + dx²−y² − (dxz + dyz)/2 − dz² is −0.01, with z along the axis of Vzz; Ru2's d orbitals hold 7.58 electrons, and dxy + dx²−y² − (dxz + dyz)/2 − dz² is +0.03, with z along the axis of Vzz. These counts move charge from anions to cations, so they compare only between sites with like neighbours, and to about 0.03 electron. A positive imbalance makes Vzz more positive, but uneven p orbitals, which aren't counted, often outweigh it."]}, "run_times": {"this_property": ["r²SCAN single point with electric field gradients (8 atoms, 2,916 k-points): 9 s on 16 vCPUs (AMD EPYC).", "r²SCAN single point with electric field gradients (8 atoms, 1,372 k-points): 17 s on 4 vCPUs (AMD EPYC).", "r²SCAN single point (8 atoms, 864 k-points): 21 s on 4 vCPUs (AMD EPYC).", "Together these used 4.9 vCPU-minutes."]}}